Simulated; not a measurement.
{"formula": "MgGaCrS4", "space_group": "Imma", "property": "band gap", "method": {"name": "HSE06, without phonons or spin–orbit coupling", "program": "dft", "known_error": "In our tests on 44 magnetic insulators of 3d metals, HSE06 missed the measured gap, mostly an edge of absorption, by 0.7 eV on average, and was usually too wide."}, "notes": ["Whether the gap is direct is judged in the zone of the magnetic cell, which is twice as large as the crystal's primitive cell and folds its bands.", "HSE06 can open a false gap in a magnetic chalcogenide, pnictide or intermetallic compound of V, Cr, Fe, Co or Ni that is really a metal, or make a real gap far too wide: in one of our tests three times the measured one.", "The remaining notes are on the crystal's structure and ground state.", "r²SCAN can choose the wrong magnetic order, or give one to a crystal that really has none."], "structure": {"cell": {"a": 7.219, "b": 7.23, "c": 10.283}, "sites": [["Mg", "4e", 0, 0.25, 0.6262], ["Ga", "4c", 0.25, 0.25, 0.25], ["Cr", "4a", 0, 0, 0], ["S", "8h", 0, 0.0209, 0.2353], ["S", "8i", 0.2248, 0.25, 0.0103]], "relaxed_in": "r²SCAN", "starting_structure": "a calculated one from the Alexandria database"}, "values": {"band_gap_eV": 2.28, "gap_type": "indirect", "least_direct_gap_eV": 2.34}, "ground_state": {"method": "r²SCAN", "program": "dft", "energy_above_hull_meV_per_atom": 60, "band_gap_eV": 1.63, "magnetic_order": "antiferromagnetic"}, "run_times": {"this_property": ["HSE06 single point with band energies, 2 runs (28 atoms, 18 k-points, spin-polarised): 63 s (bands at 1 k-point) and 82 s (bands at 7 k-points) on 16 vCPUs (AMD EPYC)."]}}